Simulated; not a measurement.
{"formula": "K2NaAs2", "space_group": "C2/c", "property": "relaxed structure and formation energy", "method": {"name": "r²SCAN+rVV10", "program": "dft", "known_error": "On compounds with a large volume per atom in our tests, it missed measured formation enthalpies by 0.06 eV per atom and volumes by 1.7% on average. Its competing phases and elements may have used any of our builds. Put on one zero, their energies agreed within 0.13 meV per atom in nine of ten, but about one magnetic run in fifty ended in another state."}, "notes": ["A learned potential took the relaxation's first steps, and DFT finished it. No distortion of lower symmetry was looked for, except any that an order of spins or orbitals brings, so the crystal may be unstable against one.", "The hull is built from a list of measured and predicted phases of these elements, in the same method. Most of those were relaxed by a learned potential and then loosely by DFT, which in a few left the potential's cell as it was.", "The states at the Fermi level are averaged over about 0.1 eV.", "The formation energy is relative to bcc K, bcc Na and grey As.", "Our list of phases has no other structure of this formula, so none was compared."], "caution": "Some of these results are doubtful; see the notes after them.", "values": {"formation_energy_eV_per_atom": -0.497, "energy_above_hull_meV_per_atom": 79, "cohesive_energy_eV_per_atom": 2.32, "band_gap_eV": 0.0, "states_at_fermi_level_per_eV_per_atom": 0.38, "unenhanced_sommerfeld_coefficient_mJ_per_K2_per_mol_of_atoms": 0.9, "density_g_per_cm3": 2.72, "volume_Å3_per_atom": 30.64, "magnetic_order": "ferromagnetic", "kind_of_order_is_decided_in_this_method": false, "net_moment_μB_per_formula_unit": 1.0, "dimensions_of_bonding": 3, "is_polar": false, "nearest_neighbours_Å": {"As–As": 2.4, "Na–As": 3.02, "K–As": 3.36}, "neighbours": {"K": "6 As at 3.36 to 3.55 Å and 1 Na at 3.51 Å", "Na": "4 As (2 at 3.02 and 2 at 3.03 Å) [NaAs₄, with angles of 82, 108, 113 and 161°]", "As": "1 As at 2.40 Å, 2 Na at 3.02 and 3.03 Å and 6 K at 3.36 to 3.55 Å"}, "shortest_distances_of_other_pairs_Å": {"K–K": 3.87}, "lowest_mixture_of_other_formulas": [{"formula": "K5As4", "space_group": "C2/m", "share_of_atoms": 0.6, "formation_energy_eV_per_atom": -0.586, "structure_is_from": "the Materials Project"}, {"formula": "Na3As", "space_group": "P6_3/mmc", "share_of_atoms": 0.267, "formation_energy_eV_per_atom": -0.544, "structure_is_from": "the Materials Project"}, {"formula": "KAs", "space_group": "P2_12_12_1", "share_of_atoms": 0.133, "formation_energy_eV_per_atom": -0.592, "structure_is_from": "the Materials Project"}], "energy_above_that_mixture_meV_per_atom": 79}, "structure": {"cell": {"a": 10.967, "b": 6.472, "c": 8.811, "beta": 101.52}, "sites": [["K", "8f", 0.1492, 0.1517, 0.1422], ["Na", "4e", 0, 0.5913, 0.25], ["As", "8f", 0.1528, 0.3328, 0.5047]], "relaxed_in": "r²SCAN+rVV10", "before_relaxation": {"source": "a calculated one from the Alexandria database", "space_group": "C2/c", "cell": {"a": 11.087, "b": 6.606, "c": 8.95, "beta": 101.14}, "sites": [["K", "8f", 0.149, 0.1466, 0.1443], ["Na", "4e", 0, 0.5867, 0.25], ["As", "8f", 0.1528, 0.3344, 0.5044]]}}, "notes_on_the_results": {"notes": ["Through its 4 As, Na shares edges with 2 Na. That count leaves out K.", "The magnetic order is undecided, since the lowest states are too close to rank with confidence. DFT often gives a metal weak moments that the real one lacks, so this one's may not be real."]}, "run_times": {"relaxation_and_ground_state": ["The learned potential PET-MAD, first guess at the structure, which DFT may not use (10 atoms): 15 s on 4 vCPUs (AMD EPYC).", "r²SCAN+rVV10 single point, 2 runs (10 atoms): 12 s (120 k-points, light settings) and 20 s (30 k-points, spin-polarised) on 4 vCPUs (Intel Xeon).", "r²SCAN+rVV10 single point, 14 runs (spin-polarised): from 10 s (10 atoms, 120 k-points, light settings) to 1.7 min (40 atoms, 48 k-points, light settings) on 16 vCPUs, summing to 6.3 min.", "r²SCAN+rVV10 relaxation, 2 runs (spin-polarised): 26 s (10 atoms, 147 k-points, 5 steps) and 92 s (20 atoms, 150 k-points, 4 steps) on 16 vCPUs (Intel Xeon).", "r²SCAN+rVV10 single point with band energies, 2 runs (10 atoms, 300 k-points, spin-polarised): 32 s (bands at 18 k-points) and 48 s (bands at 232 k-points) on 16 vCPUs (Intel Xeon).", "Together these used 2.6 vCPU-hours."]}}